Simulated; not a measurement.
{"material": "amorphous Ge₂₈Se₅₅Te₁₇", "nominal_atomic_percent": {"Ge": 28.0, "Se": 55.0, "Te": 17.0}, "how_its_cells_were_made": "A learned potential (a NEP) cooled 6 melts of about 100 atoms (starting temperature 1200 K) at 0.7 K/ps, under 0.3 GPa, and another, PET-MAD, annealed them. VASP, in r²SCAN+rVV10 without spin, then relaxed each glass's atoms and volume at 0 K. The melts were cooled under a load, which was chosen to bring six trial glasses near their measured densities. So fast a quench leaves more disorder than a real glass has, and the composition may really crystallise or unmix.", "cell": "Number 5 of 6. One cell's values scatter about the glass's.", "atoms_in_the_cell": {"Ge": 28, "Se": 55, "Te": 17}, "structure": {"method": "A learned potential's quench, last relaxed in r²SCAN+rVV10 by our DFT code.", "cubic_cell_side_angstrom": 14.631, "positions_angstrom": {"Ge": [[4.91, 7.3, 9.86], [3.09, 4.18, 10.0], [11.93, 13.45, 10.13], [6.7, 14.59, 2.51], [2.93, 14.14, 3.51], [11.74, 6.21, 9.86], [6.99, 13.42, 9.04], [14.12, 2.37, 13.69], [9.64, 2.26, 2.78], [0.95, 6.73, 1.99], [11.74, 9.81, 9.64], [1.67, 9.62, 14.06], [10.88, 8.22, 12.7], [7.84, 12.3, 0.85], [11.82, 14.14, 4.33], [2.03, 12.06, 1.37], [8.95, 0.61, 10.89], [6.43, 5.89, 12.68], [4.59, 5.31, 6.87], [3.33, 10.65, 10.77], [8.97, 9.8, 14.28], [14.57, 13.85, 8.65], [13.32, 11.36, 6.26], [12.48, 0.31, 1.5], [3.37, 13.38, 9.3], [7.52, 2.58, 13.71], [14.01, 5.31, 12.15], [13.56, 7.94, 4.7]], "Se": [[11.92, 12.79, 2.36], [13.83, 0.06, 14.23], [13.31, 7.15, 2.47], [5.21, 13.83, 4.24], [12.63, 0.55, 8.65], [10.44, 11.76, 9.27], [0.47, 12.97, 6.49], [10.83, 8.54, 0.42], [3.03, 6.34, 10.93], [5.37, 9.42, 10.88], [13.28, 10.24, 4.17], [13.25, 3.77, 7.75], [4.63, 7.63, 7.53], [14.03, 6.54, 9.89], [10.97, 14.56, 11.96], [6.89, 6.07, 10.36], [6.06, 13.81, 0.36], [11.23, 4.06, 8.9], [1.83, 0.53, 9.13], [2.55, 14.39, 1.17], [5.13, 7.66, 13.59], [2.22, 1.22, 4.97], [6.65, 4.34, 7.46], [2.7, 4.1, 7.69], [11.38, 12.78, 6.24], [1.97, 11.98, 3.75], [0.08, 11.13, 0.38], [7.11, 13.79, 11.4], [5.07, 14.47, 8.08], [12.47, 9.77, 11.92], [10.5, 1.41, 0.73], [6.18, 7.98, 4.39], [0.97, 3.4, 10.8], [9.55, 12.06, 13.89], [8.63, 8.76, 12.19], [3.63, 10.59, 0.34], [13.69, 3.75, 0.97], [11.27, 5.93, 12.23], [12.69, 3.07, 11.99], [10.27, 7.99, 9.16], [3.86, 12.8, 11.58], [9.95, 0.97, 4.78], [7.21, 2.29, 2.63], [1.72, 2.35, 12.8], [11.95, 6.77, 6.04], [1.46, 9.54, 11.68], [2.65, 11.23, 8.57], [7.22, 10.03, 1.2], [8.62, 13.28, 2.85], [8.68, 2.87, 11.54], [13.44, 1.12, 3.55], [5.17, 3.75, 12.98], [1.1, 7.54, 5.59], [1.29, 7.28, 14.32], [14.07, 12.5, 10.57]], "Te": [[8.24, 4.93, 5.4], [8.39, 5.2, 14.31], [13.76, 9.51, 8.04], [8.87, 0.42, 8.29], [5.08, 2.67, 10.66], [2.35, 8.3, 3.51], [5.71, 10.6, 4.36], [3.95, 5.01, 4.31], [7.2, 6.55, 2.0], [4.54, 2.36, 4.56], [12.38, 4.36, 5.36], [1.25, 4.13, 2.26], [7.07, 10.89, 8.29], [4.67, 6.26, 1.05], [7.93, 11.43, 5.73], [8.53, 7.65, 5.5], [10.29, 4.72, 2.88]]}}, "density": {"method": "The volume that VASP's r²SCAN+rVV10 gave after the learned potential's quench.", "known_error": "It was about 4% under the measured density in 32 chalcogenide glasses and films.", "g_per_cm3": 4.53}, "thermal_conductivity": {"method": "Calculated by the harmonic theory of Allen and Feldman, in r²SCAN+rVV10 without spin, by our plane-wave PAW DFT code. That relaxed the cell's atoms again at its volume, to 0.003 eV/Å, and found its force constants by perturbation theory, at 300 eV and Γ. They were interpolated to 4×4×4 wavevectors, with the long-ranged forces of the Born charges. A mode's diffusivity sums its couplings to the others by the heat flux, and we gave that sum's delta function a Gaussian's standard deviation of 0.37 meV, which is four spacings of the lower half of the modes. The modes have Bose–Einstein statistics, and the structure is frozen at every temperature. Anharmonicity, the long free paths of sound waves, any electrons' heat and a film's interfaces are left out.", "known_error": "It usually reads low, and it failed its check on changes. For about 35 chalcogenide glasses and films at room temperature, it gave a median of about 0.75 of the measured value, and 0.6 to 1.15 for eight in ten. Most bulk selenides read about 0.7, as did Ge₂Sb₂Te₅, the best-measured film, while one laboratory's films and two Te-rich glasses mostly read high. It followed the changes among bulk Ge–Ga–Se glasses, but among like tellurides it did worse than assuming none. Other temperatures are unchecked, and many such glasses soften or crystallise below 600 K.", "at_300_k_w_per_m_k": 0.138, "along_x_y_and_z_at_300_k_w_per_m_k": [0.131, 0.139, 0.143], "by_temperature_w_per_m_k": {"100 K": 0.124, "150 K": 0.132, "200 K": 0.135, "250 K": 0.137, "300 K": 0.138, "400 K": 0.139, "500 K": 0.139, "600 K": 0.14}}, "dielectric_response": {"method": "Perturbation theory in r²SCAN+rVV10 by our DFT code, on one shifted k-point, with the ions' part from the harmonic modes at Γ. One soft mode can dominate that part in a cell.", "known_error": "These weren't checked against measurements, and defect levels in a quenched cell's gap can inflate them. In 99 chalcogenide cells the electronic constant was a median 6% above that of a method in VASP, and the static one 9%.", "electronic_dielectric_constant": 7.63, "static_dielectric_constant": 12.0, "mean_born_charges_e": {"Ge": 2.38, "Se": -1.25, "Te": 0.12}}, "run_times": ["r²SCAN+rVV10 relaxation, perturbation theory with a field and Allen–Feldman sums in our DFT code (100 atoms): 1,200 s on 16 vCPUs (AMD EPYC)."]}